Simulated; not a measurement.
{"formula": "MnPd8As2", "space_group": "Cm", "property": "altermagnetism and spin splitting", "method": {"name": "r²SCAN", "program": "dft", "known_error": "Its classing of a given order agreed with a second analysis for all 137 antiferromagnets in our tests, so it is as sure as the calculated order and structure."}, "notes": ["These values belong to the calculated collinear order, which may well not be the real one, and another order would have others.", "In the calculated order, spins are opposed in all of the Mn–Mn pairs at 4.83 Å and in none at 5.58 Å. The real crystal's pattern can be another.", "The remaining notes are on the crystal's structure and ground state.", "r²SCAN can give a metal moments that are too large, or that the real one lacks, and can choose the wrong order."], "caution": "The crystal's structure or ground state is in some doubt; see the notes after the results.", "structure": {"cell": {"a": 6.852, "b": 12.757, "c": 4.829, "beta": 126.29}, "sites": [["Mn", "2a", 0, 0, 0], ["Pd", "2a", 0.3792, 0, 0.6906], ["Pd", "2a", 0.5879, 0, 0.3799], ["Pd", "4b", 0.2519, 0.3098, 0.7739], ["Pd", "4b", 0.2655, 0.1723, 0.247], ["Pd", "4b", 0.4777, 0.3833, 0.478], ["As", "4b", 0.0356, 0.3402, 0.047]], "relaxed_in": "r²SCAN", "starting_structure": "a calculated one from the Alexandria database"}, "values": {"is_altermagnet": false, "largest_spin_moment_within_a_sphere_μB": 4.24}, "ground_state": {"method": "r²SCAN", "program": "dft", "energy_above_hull_meV_per_atom": 66, "magnetic_order": "antiferromagnetic", "kind_of_order_is_decided_in_this_method": false}, "notes_on_the_results": {"notes": ["It isn't an altermagnet, since a translation takes one spin's atoms to the other's, which makes the two spins' bands the same at every k-point. None of the orders that were searched is one.", "The remaining notes are on the crystal's structure and ground state.", "The magnetic order is undecided, since the lowest states are too close to rank with confidence."]}}